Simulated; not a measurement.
{"formula": "Ti5Mn4Ir", "space_group": "P4/mmm", "property": "plasma frequency and Fermi velocity", "method": {"name": "r²SCAN", "program": "The DFT code and BoltzTraP2 26.3.1", "known_error": "In our tests on 28 metals, its plasma frequencies missed the measured ones by 13% in the median and were mostly too high, most of all in the magnets Fe and FeSn, at 1.7 and 2.6 times the measured."}, "notes": ["BoltzTraP2 interpolated the bands from 1380 irreducible k-points. The sums over the Fermi surface are at 300 K, without spin–orbit coupling. The plasma frequency is Drude's, unscreened. All electrons are taken to have one mean free path λ, which isn't calculated. Correlations that make electrons heavier are left out.", "These are the figures of the magnetic order that is given, and can change much with that order.", "The remaining notes are on the crystal's structure and ground state.", "r²SCAN can give a metal moments that are too large, or that the real one lacks, and can choose the wrong order."], "caution": "The crystal's structure or ground state is in some doubt; see the notes after the results.", "structure": {"cell": {"a": 3.011, "c": 15.172}, "sites": [["Ti", "1a", 0, 0, 0], ["Ti", "2g", 0, 0, 0.2035], ["Ti", "2g", 0, 0, 0.3926], ["Mn", "2h", 0.5, 0.5, 0.0994], ["Mn", "2h", 0.5, 0.5, 0.2992], ["Ir", "1d", 0.5, 0.5, 0.5]], "relaxed_in": "r²SCAN", "starting_structure": "a calculated one from the Alexandria database"}, "values": {"plasma_frequency_eV": 3.41, "rms_fermi_velocity_1e5_m_per_s": 3.01, "resistivity_times_mean_free_path_1e-16_ohm_m2": 14.4, "lowest_plasma_frequency_eV": 1.73, "highest_plasma_frequency_eV": 4.0, "resistivity_times_mean_free_path_along_best_axis_1e-16_ohm_m2": 10.5, "resistivity_times_mean_free_path_along_worst_axis_1e-16_ohm_m2": 57.8}, "ground_state": {"method": "r²SCAN", "program": "dft", "energy_above_hull_meV_per_atom": 16, "magnetic_order": "antiferromagnetic", "kind_of_order_is_decided_in_this_method": false}, "notes_on_the_results": {"notes": ["The plasma frequency is 4.00 eV in the ab plane and 1.73 along c, with a root mean square of 3.41. On their own k-mesh, these sums have 0.68 states per eV and atom at the Fermi level.", "The resistivity times λ is 10.5 × 10⁻¹⁶ Ω m² in the ab plane and 57.8 along c, with a harmonic mean of 14.4.", "The remaining notes are on the crystal's structure and ground state.", "The magnetic order is undecided, since the lowest states are too close to rank with confidence."]}, "run_times": {"this_property": ["r²SCAN single point with band energies, 13 runs (20 atoms, 338 k-points, spin-polarised): from 39 s (bands at 45 k-points) to 3.2 min (bands at 320 k-points) on 16 vCPUs, summing to 22 min.", "BoltzTraP2, band interpolation and Boltzmann transport, 5 runs (20 atoms, 32 bands): from 5 s (45 irreducible k-points) to 25 s (1,380 irreducible k-points) on 4 vCPUs (AMD EPYC), summing to 50 s.", "Together these used 5.9 vCPU-hours."]}}